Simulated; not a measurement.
{"property": "hyperfine couplings of a paramagnetic defect, as ESR and ENDOR would see them", "host": "monoclinic ZrO₂", "formula": "ZrO2", "defect": "Sc on a site of Zr next to an interstitial F", "symbol": "Sc_Zr–F_i", "charge": -1, "spin_S": "1/2", "method": "Every coupling is calculated by DFT, and not measured, in the plane-wave PAW program VASP 6.6.1 (a patched build), with the tensors as in Szász, Hornos, Marsman and Gali (Phys. Rev. B 88, 075202). Each is under its method's name: the screened hybrid HSE06; DD-PBE0, an unscreened hybrid with a share of 1/ε∞ = 0.206 of exact exchange (with ε∞ from r²SCAN in our DFT code); the meta-GGA r²SCAN; or the GGA PBEsol. With less exact exchange a trapped carrier tends to spread further. The cell has 144 sites, on r²SCAN's lattice from our DFT code, with the Γ point alone, a cutoff of 400 eV and the PAW files F, O, Sc_sv and Zr_sv_GW. The starting structure and the spin came from an earlier search over sites, shapes and spins, in r²SCAN and HSE06 in our DFT code. HSE06 relaxed it at that spin, aiming at forces under 0.05 eV/Å. Each method was then made self-consistent at that one structure and spin, from HSE06's orbitals. The contact term includes VASP's perturbative term for the core's polarisation at F, O and Sc, which VASP finds with a GGA's potential in every method. It leaves out the frozen core's polarisation at Zr. The calculation is scalar-relativistic, with no spin–orbit coupling, and so has no g shift and no orbital term. It has no vibrations either. Nuclear spins, moments and abundances are from EasySpin's table, after Stone (IAEA INDC(NDS)-0658 and 0650).", "lab_check": "For nuclei other than transition-metal guests' own, the method passed its check against 73 measured couplings of 45 centres: HSE06's median error in a coupling's size was 7%, with 65 within 30%. DD-PBE0's was 7%, r²SCAN's 10% and PBEsol's 19%. HSE06's median error in 16 measured quadrupole couplings' sizes was 8%, and 58 of 71 centres had the point group of their source's model. Signs weren't checked, and many of the measured values were read from abstracts or from others' tables. Another 8 measured centres have no finished calculation.", "known_error": "In tests in HSE06 on a few centres, the largest coupling of the atom with the most spin changed by up to 7% in a cell twice as large (5 centres, in SiC, AlN, Si₃N₄ and HfO₂), by up to 3% with a higher cutoff and finer grids (9 centres), and by under 1% when relaxed further (10). In the first two of those tests, weaker couplings changed by up to 11% and 6%. All of those were at the Γ point. For five more centres in smaller cells of InGaZnO₄, In₂O₃ and ZnO, three of them at a mean-value point, the higher cutoff and finer grids changed none by over 4%. In narrower gaps the spin reaches further, and the errors are larger: for Se⁺ in Si, in PBEsol, 512 sites on a mesh changed the nearest Si's coupling by about 20%, and a weaker one by over a factor of two. Each PAW file was tested on a few small radicals or free ions, against all-electron X2C in PySCF in the same functional, with the coupling's operator by our own code. Each isotope below has VASP's error in a for the worst test with s-like spin, and for the worst with pure p or d spin, whose a comes from polarisation alone, where there was such a test. Those errors are percentages of the all-electron HSE06 value, and a positive one lies on the side away from zero. With p or d spin, much of r²SCAN's and PBEsol's difference from HSE06 in a is this error in the core's treatment, so b and the atoms' spins compare the functionals more fairly. The field gradients weren't tested in that way. Quadrupole couplings of B, Zn, Ga, Ge and In may be somewhat off. Searching 61 defects again, with three times the random moves, found a lower state at 7 of their 183 stable charges (4%).", "definitions": "Couplings are for H = S·A·I, with the state's whole spin S, and include the sign of the isotope's magnetic moment. The isotropic part a is the contact term. The axial part b is half of the dipolar principal value of largest size, so an axial tensor has a + 2b along its axis and a − b across it. At g = 2, 28.0 MHz splits a line by 1 mT. Vzz is the electric field gradient's principal value of largest size, and η is |Vxx − Vyy|/|Vzz|. In the methods other than HSE06, b and Vzz are from the principal values whose axes lie nearest to HSE06's. An atom's spin is the net spin, in electrons, of all the space that is nearer to it than to any other atom, so a vacancy's is shared among its neighbours. The parts by angular momentum are those within its PAW sphere, which misses much of a diffuse orbital and can take in some of a neighbour's. Places are in Å from the defect's middle. They and the axes are in the Cartesian frame of the primitive cell below. A small v is a vacancy.", "notes": ["In the search this charge was never the lowest, at any Fermi level in the gap, so it would be seen only out of equilibrium, as after light or irradiation.", "A small a of Zr is rough, and wasn't used in finding the point group. The couplings were calculated with VASP's fine grid doubled. "], "structure_in_HSE06": {"in_words": "One F lies between the sites, with 5 O at 2.12 to 2.57 Å and 3 Zr at 2.25 to 2.41 Å. One Sc lies on a 7-fold site of Zr, with 7 O at 2.09 to 2.30 Å. Those two atoms are 3.16 Å apart.", "atoms_as_element_x_y_z_spin": ["F -0.15 -0.05 -1.57 0.08", "Sc 0.15 0.05 1.57 -0.01", "O -1.57 1.17 1.15 0.00", "O -1.14 -1.43 2.29 0.19", "O -0.94 -1.11 0.09 0.73", "O 0.81 1.54 2.95 0.00", "O 1.66 -1.07 0.47 0.00", "O 1.26 -1.03 3.17 0.00", "Zr 0.54 -2.16 -1.18 0.00", "O 1.23 1.62 0.28 0.00", "O -0.10 -1.73 -3.24 0.00", "Zr 0.91 0.01 -3.70 0.00", "Zr -2.31 0.48 -0.66 -0.01", "O -1.29 2.13 -1.37 0.00", "O 1.68 1.54 -2.36 0.00", "O 2.16 -1.05 -2.13 0.00", "O -0.78 1.13 -4.02 0.00"]}, "spin_on_all_atoms_by_element": {"HSE06": {"F": 0.08, "O": 0.95, "Sc": -0.01, "Zr": -0.01}, "DD-PBE0": {"F": 0.08, "O": 0.94, "Sc": -0.01, "Zr": -0.01}, "r²SCAN": {"F": 0.08, "O": 0.94, "Sc": -0.01, "Zr": -0.01}, "PBEsol": {"F": 0.09, "O": 0.92, "Sc": -0.01, "Zr": 0.0}}, "isotopes": {"¹⁹F": {"I": "1/2", "γ/2π_MHz/T": 40.078, "natural_abundance_percent": 100.0, "tests_on_radicals": {"with s-like spin": {"all_electron_a_in_HSE06_MHz": 999, "VASP's_error_percent": {"HSE06": -1, "r²SCAN": 7, "PBEsol": 0}}, "with pure p spin": {"all_electron_a_in_HSE06_MHz": 153, "VASP's_error_percent": {"HSE06": 32, "r²SCAN": 205, "PBEsol": 59}}, "VASP's_error_in_b_in_HSE06_percent": 1}}, "⁴⁵Sc": {"I": "7/2", "γ/2π_MHz/T": 10.359, "Q_barn": -0.22, "natural_abundance_percent": 100.0, "tests_on_radicals": {"with pure d spin": {"all_electron_a_in_HSE06_MHz": -230, "VASP's_error_percent": {"HSE06": 3, "r²SCAN": -24, "PBEsol": 4}}, "with s-like spin": {"all_electron_a_in_HSE06_MHz": 1569, "VASP's_error_percent": {"HSE06": -4, "r²SCAN": 1, "PBEsol": -4}}, "VASP's_error_in_b_in_HSE06_percent": 13}}, "¹⁷O": {"I": "5/2", "γ/2π_MHz/T": -5.774, "Q_barn": -0.0256, "natural_abundance_percent": 0.038, "tests_on_radicals": {"with s-like spin": {"all_electron_a_in_HSE06_MHz": -275, "VASP's_error_percent": {"HSE06": 3, "r²SCAN": 15, "PBEsol": 6}}, "with pure p spin": {"all_electron_a_in_HSE06_MHz": -58.8, "VASP's_error_percent": {"HSE06": 5, "r²SCAN": 69, "PBEsol": 19}}, "VASP's_error_in_b_in_HSE06_percent": 2}}, "⁹¹Zr": {"I": "5/2", "γ/2π_MHz/T": -3.975, "Q_barn": -0.176, "natural_abundance_percent": 11.22, "tests_on_radicals": {"with pure d spin": {"all_electron_a_in_HSE06_MHz": 241, "VASP's_error_percent": {"HSE06": 16, "r²SCAN": 58}}, "with s-like spin": {"all_electron_a_in_HSE06_MHz": -255, "VASP's_error_percent": {"HSE06": -12, "r²SCAN": -9, "PBEsol": -10}}, "VASP's_error_in_b_in_HSE06_percent": 0}}}, "about_the_shells": "No symmetry was imposed on the runs. The approximate point group has those of the crystal's operations that keep the nearby atoms within 0.07 Å (0.2 Å in a flexible network, if its bonds match), and the main spins and their couplings within 15%, in HSE06 or on a mesh if one was run. Spins and tensors are averaged over it, since the supercell and its k-point often have less symmetry than the defect. Where they split like nuclei by more than that, the group found is too low. A shell is the nuclei of one element that lie about as far from the defect's middle and whose principal values match within about 5% of the largest, by symmetry or by chance. Its values are their mean, and its place, neighbours and axis are those of one of them. Only the defect's own atoms, those with the most spin and the most strongly coupled are given, and none that lies nearly as close to the defect's image in the next cell. The values are for one frozen structure, whose spin can be gathered on fewer atoms than ESR finds. A real centre that hops or tunnels between like distortions shows their average, and one on another of the host's sites may differ.", "approximate_point_group": "C1", "shells": [{"nucleus": "¹⁹F", "count": 1, "role": "the defect's own", "place_Å": "-0.15 -0.05 -1.57", "from_the_nearest_atom_with_the_most_spin_Å": 2.12, "neighbours": "2 O at 2.12 to 2.37 Å and 3 Zr at 2.25 to 2.41 Å", "spin_on_each_atom": {"HSE06": 0.077, "DD-PBE0": 0.079, "r²SCAN": 0.082, "PBEsol": 0.092}, "spin_in_its_sphere_in_HSE06": {"s": 0.003, "p": 0.072}, "isotropic_a_MHz": {"HSE06": 289, "DD-PBE0": 277, "r²SCAN": 295, "PBEsol": 215}, "core's_part_of_a_in_HSE06_MHz": -106, "axial_b_MHz": {"HSE06": 154, "DD-PBE0": 157, "r²SCAN": 162, "PBEsol": 170}, "principal_values_in_HSE06_MHz": [597, 137, 131], "axis_of_b_in_HSE06": "-0.41 -0.53 0.75"}, {"nucleus": "⁴⁵Sc", "count": 1, "role": "the defect's own", "place_Å": "0.15 0.05 1.57", "from_the_nearest_atom_with_the_most_spin_Å": 2.17, "neighbours": "7 O at 2.09 to 2.30 Å", "spin_on_each_atom": {"HSE06": -0.014, "DD-PBE0": -0.014, "r²SCAN": -0.014, "PBEsol": -0.012}, "spin_in_its_sphere_in_HSE06": {"s": -0.001, "p": -0.002, "d": -0.014}, "isotropic_a_MHz": {"HSE06": -13.1, "DD-PBE0": -12.5, "r²SCAN": -15.3, "PBEsol": -10.8}, "core's_part_of_a_in_HSE06_MHz": 2.0, "axial_b_MHz": {"HSE06": 0.31, "DD-PBE0": 0.31, "r²SCAN": 0.26, "PBEsol": 0.41}, "principal_values_in_HSE06_MHz": [-13.6, -13.1, -12.5], "quadrupole_coupling_eQVzz/h_MHz": {"HSE06": -17.2, "DD-PBE0": -17.2, "r²SCAN": -17.6, "PBEsol": -17.3}, "η_in_HSE06": 0.36}, {"nucleus": "¹⁷O", "count": 1, "role": "the one with the most spin in HSE06", "place_Å": "-0.94 -1.11 0.09", "neighbours": "1 F at 2.12 Å, 1 Sc at 2.17 Å, 2 Zr at 2.22 to 2.23 Å and 1 O at 2.23 Å", "spin_on_each_atom": {"HSE06": 0.728, "DD-PBE0": 0.711, "r²SCAN": 0.684, "PBEsol": 0.603}, "spin_in_its_sphere_in_HSE06": {"s": 0.014, "p": 0.619}, "isotropic_a_MHz": {"HSE06": -68.0, "DD-PBE0": -63.1, "r²SCAN": -107, "PBEsol": -46.0}, "core's_part_of_a_in_HSE06_MHz": 99.6, "axial_b_MHz": {"HSE06": -115, "DD-PBE0": -113, "r²SCAN": -110, "PBEsol": -94.2}, "principal_values_in_HSE06_MHz": [-299, 47.5, 47.4], "axis_of_b_in_HSE06": "-0.33 -0.42 0.84", "quadrupole_coupling_eQVzz/h_MHz": {"HSE06": -11.8, "DD-PBE0": -11.5, "r²SCAN": -10.8, "PBEsol": -9.02}, "η_in_HSE06": 0.24}, {"nucleus": "¹⁷O", "count": 1, "place_Å": "-1.14 -1.43 2.29", "from_the_nearest_atom_with_the_most_spin_Å": 2.23, "neighbours": "2 Zr at 2.04 to 2.13 Å, 1 Sc at 2.09 Å and 1 O at 2.23 Å", "spin_on_each_atom": {"HSE06": 0.191, "DD-PBE0": 0.201, "r²SCAN": 0.213, "PBEsol": 0.242}, "spin_in_its_sphere_in_HSE06": {"s": 0.008, "p": 0.168}, "isotropic_a_MHz": {"HSE06": -56.9, "DD-PBE0": -54.7, "r²SCAN": -64.5, "PBEsol": -44.3}, "core's_part_of_a_in_HSE06_MHz": 27.3, "axial_b_MHz": {"HSE06": -32.1, "DD-PBE0": -33.4, "r²SCAN": -35.2, "PBEsol": -38.0}, "principal_values_in_HSE06_MHz": [-121, -25.2, -24.3], "axis_of_b_in_HSE06": "-0.14 0.03 0.99", "quadrupole_coupling_eQVzz/h_MHz": {"HSE06": -2.7, "DD-PBE0": -2.86, "r²SCAN": -2.96, "PBEsol": -3.51}, "η_in_HSE06": 0.43}, {"nucleus": "⁹¹Zr", "count": 1, "place_Å": "-0.32 -2.14 4.13", "from_the_nearest_atom_with_the_most_spin_Å": 4.22, "neighbours": "7 O at 2.06 to 2.27 Å", "spin_on_each_atom": {"HSE06": 0.006, "DD-PBE0": 0.007, "r²SCAN": 0.007, "PBEsol": 0.009}, "spin_in_its_sphere_in_HSE06": {"s": 0.002, "p": 0.002, "d": 0.003}, "isotropic_a_MHz": {"HSE06": -12.0, "DD-PBE0": -12.4, "r²SCAN": -12.6, "PBEsol": -12.6}, "axial_b_MHz": {"HSE06": -2.93, "DD-PBE0": -3.09, "r²SCAN": -3.3, "PBEsol": -3.93}, "principal_values_in_HSE06_MHz": [-17.9, -9.11, -8.99], "axis_of_b_in_HSE06": "0.45 -0.42 0.79", "quadrupole_coupling_eQVzz/h_MHz": {"HSE06": -23.7, "DD-PBE0": -23.6, "r²SCAN": -23.3, "PBEsol": -23.0}, "η_in_HSE06": 0.08}, {"nucleus": "⁹¹Zr", "count": 1, "place_Å": "-2.80 -2.57 1.93", "from_the_nearest_atom_with_the_most_spin_Å": 3.0, "neighbours": "7 O at 2.04 to 2.29 Å", "spin_on_each_atom": {"HSE06": -0.009, "DD-PBE0": -0.008, "r²SCAN": -0.008, "PBEsol": -0.007}, "spin_in_its_sphere_in_HSE06": {"s": -0.001, "d": -0.006}, "isotropic_a_MHz": {"HSE06": 5.37, "DD-PBE0": 4.96, "r²SCAN": 4.95, "PBEsol": 3.59}, "axial_b_MHz": {"HSE06": 0.26, "DD-PBE0": 0.23, "r²SCAN": 0.23, "PBEsol": 0.13}, "principal_values_in_HSE06_MHz": [5.87, 5.28, 4.94], "axis_of_b_in_HSE06": "-0.65 -0.26 0.72", "quadrupole_coupling_eQVzz/h_MHz": {"HSE06": -28.5, "DD-PBE0": -28.4, "r²SCAN": -28.2, "PBEsol": -27.6}, "η_in_HSE06": 0.3}, {"nucleus": "⁹¹Zr", "count": 1, "place_Å": "0.54 -2.16 -1.18", "from_the_nearest_atom_with_the_most_spin_Å": 2.22, "neighbours": "7 O at 2.06 to 2.27 Å and 1 F at 2.25 Å", "spin_on_each_atom": {"HSE06": -0.002, "DD-PBE0": -0.002, "r²SCAN": -0.002, "PBEsol": 0.0}, "spin_in_its_sphere_in_HSE06": {"s": -0.001, "d": -0.002}, "isotropic_a_MHz": {"HSE06": 1.76, "DD-PBE0": 1.52, "r²SCAN": 1.59, "PBEsol": 1.73}, "axial_b_MHz": {"HSE06": -1.62, "DD-PBE0": -1.62, "r²SCAN": -1.58, "PBEsol": -1.51}, "principal_values_in_HSE06_MHz": [3.64, 3.13, -1.48], "axis_of_b_in_HSE06": "0.73 -0.51 -0.45", "quadrupole_coupling_eQVzz/h_MHz": {"HSE06": -29.1, "DD-PBE0": -28.7, "r²SCAN": -27.3, "PBEsol": -26.2}, "η_in_HSE06": 0.67}, {"nucleus": "⁹¹Zr", "count": 1, "place_Å": "-2.31 0.48 -0.66", "from_the_nearest_atom_with_the_most_spin_Å": 2.23, "neighbours": "7 O at 2.06 to 2.33 Å and 1 F at 2.41 Å", "spin_on_each_atom": {"HSE06": -0.005, "DD-PBE0": -0.005, "r²SCAN": -0.006, "PBEsol": -0.004}, "spin_in_its_sphere_in_HSE06": {"s": -0.001, "d": -0.005}, "isotropic_a_MHz": {"HSE06": 0.85, "DD-PBE0": 0.59, "r²SCAN": 0.86, "PBEsol": 0.56}, "axial_b_MHz": {"HSE06": -1.21, "DD-PBE0": -1.22, "r²SCAN": -1.16, "PBEsol": -1.19}, "principal_values_in_HSE06_MHz": [2.29, 1.83, -1.56], "axis_of_b_in_HSE06": "0.72 -0.65 0.24", "quadrupole_coupling_eQVzz/h_MHz": {"HSE06": -41.2, "DD-PBE0": -41.0, "r²SCAN": -40.5, "PBEsol": -39.6}, "η_in_HSE06": 0.92}], "agreement_between_methods": {"about": "Each is against HSE06. The overlap is 1 − Σ|s − s′|/Σ(|s| + |s′|) over all atoms, and is 1 where their spins are the same. The counts and the mean are over the shells above that have a principal value of 5 MHz or more in HSE06, and the mean is of the changes' sizes, in the principal value whose axis lies nearest to that of HSE06's largest. DD-PBE0 has nearly HSE06's share of exact exchange in this host, so their agreement is little test.", "DD-PBE0": {"overlap_of_the_atoms'_spins": 0.98, "shells_with_the_same_sign_of_a": "6 of 6", "same_strongest_shell": true, "mean_change_in_the_largest_principal_value_percent": 4}, "r²SCAN": {"overlap_of_the_atoms'_spins": 0.96, "shells_with_the_same_sign_of_a": "6 of 6", "same_strongest_shell": true, "mean_change_in_the_largest_principal_value_percent": 9}, "PBEsol": {"overlap_of_the_atoms'_spins": 0.88, "shells_with_the_same_sign_of_a": "6 of 6", "same_strongest_shell": true, "mean_change_in_the_largest_principal_value_percent": 16}}, "host_crystal": {"space_group": "P2_1/c", "primitive_cell_Å": ["5.1534 0.0000 -0.0098", "0.0000 5.2249 0.0000", "-0.8617 0.0000 5.2606"], "supercell_matrix": [[-1, -2, -1], [1, -2, 1], [-2, 1, 1]], "nearest_image_Å": 12.5}, "run_times": ["a rough start in PBEsol or PBEsol+U, an HSE06 relaxation, and the couplings in HSE06 and then in the three other methods, in VASP (145 atoms): 11,572 s on 16 vCPUs (AMD EPYC)."]}